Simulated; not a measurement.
{"formula": "Ba4Tb2Cd3S10", "space_group": "Cmc2_1", "property": "Bader charges", "method": {"name": "r²SCAN+rVV10, with Bader's analysis of the density", "program": "our DFT code", "known_error": "In our tests on ten compounds of lanthanides with 4f in the core, our DFT code's charge on the lanthanide was 0.03 to 0.08 e higher than VASP's, and no other element's differed by more."}, "notes": ["Sites are numbered by element in the order of the structure's list, and are given only where an element's atoms differ by 0.05 e or more.", "A Bader charge is not an oxidation state: in a salt it's usually smaller, and in an alloy it also counts how the atoms share the space.", "Our own script averages the atoms' charges, and gives any maximum of the density on a bond between two like atoms of a non-metal or metalloid to those atoms.", "The remaining notes are on the crystal's structure and ground state.", "Tb is calculated as trivalent, with its 4f electrons held in the core, so their moment and levels are left out. Its PAW file is pslibrary's, regenerated with an added f projector that was set by agreement with VASP.", "The gap in r²SCAN+rVV10 is usually too narrow, but the 4f levels that are left out, above all Pr's and Tb's, can really lie inside a wide gap, and make the real one narrower still."], "values": {"mean_charges_e": {"Ba": 1.49, "Tb": 1.96, "Cd": 0.88, "S": -1.25}, "charges_of_unlike_sites_e": {"S1": -1.36, "S2": -1.38, "S3": -1.15, "S4": -1.18, "S5": -1.07, "S6": -1.19, "S7": -1.22, "S8": -1.32, "S9": -1.31, "S10": -1.33}, "mean_basin_volumes_Å3": {"Ba": 26.1, "Tb": 16.3, "Cd": 19.1, "S": 30.1}}, "structure": {"cell": {"a": 4.154, "b": 17.915, "c": 26.622}, "sites": [["Ba", "4a", 0, 0.0754, 0], ["Ba", "4a", 0, 0.0969, 0.1824], ["Ba", "4a", 0, 0.3371, 0.9542], ["Ba", "4a", 0, 0.3401, 0.2349], ["Tb", "4a", 0, 0.0041, 0.3434], ["Tb", "4a", 0, 0.42, 0.0975], ["Cd", "4a", 0, 0.2814, 0.575], ["Cd", "4a", 0, 0.3372, 0.8053], ["Cd", "4a", 0, 0.3437, 0.3876], ["S", "4a", 0, 0.0758, 0.6651], ["S", "4a", 0, 0.0915, 0.5279], ["S", "4a", 0, 0.1514, 0.8332], ["S", "4a", 0, 0.1571, 0.3619], ["S", "4a", 0, 0.2674, 0.1116], ["S", "4a", 0, 0.2865, 0.7209], ["S", "4a", 0, 0.2926, 0.4754], ["S", "4a", 0, 0.4268, 0.5905], ["S", "4a", 0, 0.4823, 0.7763], ["S", "4a", 0, 0.4892, 0.4143]], "relaxed_in": "r²SCAN+rVV10", "starting_structure": "a calculated one from the Materials Project"}, "ground_state": {"method": "r²SCAN+rVV10", "program": "our DFT code", "energy_above_hull_meV_per_atom": 8, "magnetic_order_without_4f_moments": "none"}, "run_times": {"this_property": ["Our DFT code, r²SCAN+rVV10 single point with Bader charges (38 atoms, 48 k-points): 87 s on 16 vCPUs (AMD EPYC)."]}}